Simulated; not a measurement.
{"formula": "Zr5TiIn4", "space_group": "P4/mmm", "property": "Bader charges", "method": {"name": "r²SCAN, with Bader's analysis of the density", "program": "our DFT code", "known_error": "In our tests on over 100 crystals, our DFT code's and VASP's mean charges of an element differed by 0.01 e in the median, and by about 0.3 e at most, in perchlorates, where our DFT code's match a calculation with all the electrons."}, "notes": ["Sites are numbered by element in the order of the structure's list, and are given only where an element's atoms differ by 0.05 e or more.", "A Bader charge is not an oxidation state: in a salt it's usually smaller, and in an alloy it also counts how the atoms share the space.", "Our own script averages the atoms' charges, and gives any maximum of the density on a bond between two like atoms of a non-metal or metalloid to those atoms.", "Electrons between the atoms, as in an electride, count as an atom's unless the density has a maximum there."], "structure": {"cell": {"a": 3.13, "c": 22.194}, "sites": [["Zr", "1a", 0, 0, 0], ["Zr", "2g", 0, 0, 0.2005], ["Zr", "2g", 0, 0, 0.4063], ["Ti", "1d", 0.5, 0.5, 0.5], ["In", "2h", 0.5, 0.5, 0.1004], ["In", "2h", 0.5, 0.5, 0.3011]], "relaxed_in": "r²SCAN", "starting_structure": "a calculated one from the Alexandria database"}, "values": {"mean_charges_e": {"Zr": 0.61, "Ti": 0.4, "In": -0.87}, "charges_of_unlike_sites_e": {"Zr1": 0.86, "Zr2": 0.87, "Zr3": 0.23}, "mean_basin_volumes_Å3": {"Zr": 19.7, "Ti": 16.4, "In": 25.7}}, "ground_state": {"method": "r²SCAN", "program": "our DFT code", "energy_above_hull_meV_per_atom": 39, "magnetic_order": "none"}, "run_times": {"this_property": ["Our DFT code, r²SCAN single point with Bader charges (10 atoms, 484 k-points): 33 s on 4 vCPUs (AMD EPYC)."]}}